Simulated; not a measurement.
{"formula": "BaSrCa2Cl8", "space_group": "P2/m", "property": "spin–orbit splittings at the band edges", "method": {"name": "r²SCAN with spin–orbit coupling", "program": "dft", "known_error": "In our tests on 11 semiconductors with no atom heavier than tellurium, r²SCAN's split-off energies were typically 5% under the measured ones (in Carrier and Wei, arXiv:cond-mat/0403409), while its gaps are usually too narrow, and its spin splittings have had only one test against measurement (Sakano et al., arXiv:1205.3005)."}, "notes": ["The bands, and so the gap, were made self-consistent with spin–orbit coupling, with no atom moved.", "The crystal has an inversion, which with time reversal keeps every level twofold, so no band's spins are split.", "Coordinates of k are in the reciprocal axes of the conventional cell.", "The remaining notes are on the crystal's structure and ground state.", "The gap of a halide in r²SCAN+rVV10 is typically 25 to 35% too narrow, by our tests."], "caution": "The crystal's structure or ground state is in some doubt; see the notes after the results.", "values": {"r²SCAN_gap_without_the_coupling_eV": 5.89, "r²SCAN_gap_with_the_coupling_eV": 5.89, "valence_top_at": "zone-boundary point k = (0.5, 0, 0)", "conduction_bottom_at": "Γ", "valence_spin_splitting_meV": 0, "valence_spin_splitting_coefficient_α_eV_Å": 0, "conduction_spin_splitting_meV": 0, "conduction_spin_splitting_coefficient_α_eV_Å": 0}, "structure": {"cell": {"a": 6.534, "b": 8.723, "c": 6.458, "beta": 90.99}, "sites": [["Ba", "1a", 0, 0, 0], ["Sr", "1b", 0, 0.5, 0], ["Ca", "2l", 0.5, 0.2546, 0.5], ["Cl", "2m", 0.2726, 0, 0.6222], ["Cl", "2n", 0.2685, 0.5, 0.6422], ["Cl", "4o", 0.2633, 0.2626, 0.152]], "relaxed_in": "r²SCAN+rVV10", "starting_structure": "a calculated one from the Alexandria database"}, "ground_state": {"method": "r²SCAN+rVV10", "program": "dft", "energy_above_hull_meV_per_atom": 77, "magnetic_order": "none"}, "notes_on_the_results": {"notes": ["Without the coupling, neither edge is a threefold level that lies clear of the other bands, so no split-off energy is given.", "The remaining notes are on the crystal's structure and ground state.", "The crystal's relaxation moved far from the starting structure."]}, "run_times": {"this_property": ["r²SCAN single point, 2 runs (12 atoms): 14 s (36 k-points) and 21 s (96 k-points) on 4 vCPUs (Intel Xeon).", "r²SCAN single point with band energies (12 atoms, 36 k-points, bands at 88 k-points): 26 s on 16 vCPUs (Intel Xeon).", "r²SCAN single point with band energies (12 atoms, 36 k-points, bands at 20 k-points): 22 s on 4 vCPUs (Intel Xeon).", "r²SCAN+SOC single point with band energies (12 atoms, 36 k-points, with a search for the band edges over many further k-points): 26 s on 16 vCPUs (Intel Xeon).", "Together these used 18 vCPU-minutes."]}}